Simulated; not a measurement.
{"formula": "NaLiCaCl4", "space_group": "Imma", "property": "band gap", "method": {"name": "HSE06, without phonons or spin–orbit coupling, but for the values that name the coupling", "program": "dft"}, "structure": {"cell": {"a": 7.644, "b": 7.973, "c": 11}, "sites": [["Na", "4c", 0.25, 0.25, 0.25], ["Li", "4e", 0, 0.25, 0.6388], ["Ca", "4a", 0, 0, 0], ["Cl", "8h", 0, 0.0027, 0.2456], ["Cl", "8i", 0.2457, 0.25, 0.9984]], "relaxed_in": "r²SCAN+rVV10", "starting_structure": "a calculated one from the Alexandria database"}, "values": {"band_gap_eV": 6.9, "gap_type": "direct", "valence_top_at": "Γ", "conduction_bottom_at": "Γ", "least_direct_gap_eV": 6.9, "band_gap_with_spin_orbit_eV": 6.89}, "ground_state": {"method": "r²SCAN+rVV10", "program": "dft", "energy_above_hull_meV_per_atom": 24, "band_gap_eV": 6.04, "magnetic_order": "none"}, "notes_on_the_results": {"notes": ["The gap with spin–orbit coupling is HSE06's, less the 0.01 eV that the coupling takes from the gap in r²SCAN on this structure."], "on_the_method": {"known_error": "In our tests on 19 halides to which it gave over 6 eV, HSE06 was 2 eV narrower than the measured gap on average."}}, "run_times": {"this_property": ["HSE06 single point with band energies (14 atoms, 16 k-points, bands at 3 k-points): 11 s on 16 vCPUs (Intel Xeon).", "r²SCAN single point, 2 runs (14 atoms): 7 s (3×3×3 k-mesh) and 13 s (5×5×5 k-mesh) on 4 vCPUs (Intel Xeon).", "r²SCAN single point with band energies (14 atoms, 3×3×3 k-mesh, bands at 54 k-points): 8 s on 16 vCPUs (Intel Xeon).", "r²SCAN single point with band energies (14 atoms, 3×3×3 k-mesh, bands at 4 k-points): 10 s on 4 vCPUs (Intel Xeon).", "r²SCAN+SOC single point with band energies (14 atoms, 3×3×3 k-mesh, with a search for the band edges over many further k-points): 9 s on 16 vCPUs (Intel Xeon).", "Together these used 9.5 vCPU-minutes.", "Of these, the runs added for a study of the band edges with spin–orbit coupling (methods run: r²SCAN, r²SCAN+SOC) used 6.5 vCPU-minutes.", "A calculation may also rest on runs that weren't added for it."]}}